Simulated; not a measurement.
{"formula": "La3AgSiSe7", "space_group": "P6_3", "property": "point defect", "of": {"defect": "Mn on La's site"}, "method": {"name": "r²SCAN supercell at one k-point, searched from several starting structures in PBEsol, corrected for its size, and set against HSE06's band edges", "program": "VASP 6.6.1, with our DFT code for the band edges and the permittivity, and pydefect 0.10.1 for the correction", "known_error": "Twenty-nine levels of Ti to Cu, nearly all in tetrahedral semiconductors, were 0.2 eV from measured ones on average, but both in gaps of over 3.5 eV were 0.8 too high; formation energies were 0.5 eV off for Schottky and Frenkel pairs, nearly all in halides, and a like calculation of neutral oxygen vacancies was 0.8 eV off."}, "notes": ["Charges from +5 to −2 were calculated, in a supercell of 48 atoms whose images lie 10.9 Å apart. There, at one mean-value k-point, away from Γ, VASP relaxed 52 defect structures with PBEsol, and then, with r²SCAN, the best at each charge that the defect held. A relaxation stops, often at its first step in the second functional, once it is predicted to gain under 4 meV more in the first or 8 meV in the second, and that gain is counted. One that runs out of steps may have up to 50 meV left. The size correction (after Kumagai and Oba) uses a static permittivity of 15.5 to 16.1 by axis.", "The remaining notes are on the crystal's structure and ground state.", "r²SCAN puts Cu's and Ag's filled d levels too high, so such a compound's gap is typically 0.6 to 1.1 eV too narrow, and can close."], "caution": "Some of these results are doubtful; see the notes after them.", "structure": {"cell": {"a": 10.9, "c": 6.103}, "sites": [["Ag", "2a", 0, 0, 0], ["La", "6c", 0.1247, 0.3578, 0.4606], ["Si", "2b", "1/3", "2/3", 0.8696], ["Se", "2b", "1/3", "2/3", 0.2381], ["Se", "6c", 0.0916, 0.266, 0.9745], ["Se", "6c", 0.1125, 0.5884, 0.7249]], "relaxed_in": "r²SCAN", "starting_structure": "a measured one from the Crystallography Open Database"}, "values": {"host_band_gap_eV": 2.36, "stable_charges": [2, 0, -1], "further_charges_may_be_stable": true, "transition_levels": [{"charges": "+2/0", "above_valence_band_eV": 0.04, "below_conduction_band_eV": 2.32}, {"charges": "0/-1", "above_valence_band_eV": 0.48, "below_conduction_band_eV": 1.88}], "formation_energy_with_fermi_level_at_valence_band_top_eV": {"+5": 1.83, "+4": 1.98, "+3": 1.7, "+2": 1.69, "+1": 1.75, "0": 1.76, "-1": 2.24, "-2": 4.77}, "formation_energy_with_fermi_level_in_mid_gap_eV": 1.06, "growth_for_these_energies": {"favours_the_defect": "most", "chemical_potentials_from_elements_at_0_K_eV": {"Mn": -1.74, "La": -5.89}, "in_equilibrium_with": ["solid MnSe from the Materials Project", "solid MnSe₂ (structure by analogy)", "solid SiSe₂ from the Materials Project", "solid Ag₈SiSe₆ from Alexandria"]}, "unpaired_electrons": {"+2": 2, "0": 4, "-1": 5}, "capture_of_a_carrier": {"charge_before": 0, "captures": "electron", "zero_phonon_line_eV": 1.88, "relaxation_energy_eV": 0.32, "mean_phonon_energy_meV": null, "huang_rhys_factor": null, "classical_barrier_to_nonradiative_capture_eV": null, "emission_peak_if_radiative_eV": 1.56, "emission_width_at_300_K_eV": 0.31}}, "ground_state": {"method": "r²SCAN", "program": "our DFT code", "energy_above_hull_meV_per_atom": 0, "magnetic_order": "none"}, "notes_on_the_results": {"notes": ["Aligned by the mean electrostatic potential, HSE06's valence-band top lies 0.27 eV below r²SCAN's, and its conduction-band bottom 0.13 eV above r²SCAN's, whose gap is 1.96 eV with the supercell's settings. Unless it is said below, a deep level stays put while those edges move, so its depth changes by that edge's shift.", "The level (+2/0) takes more than one electron at once, but there the charge +1 lies 0.03 eV higher, so near that a negative U isn't shown.", "At a charge of +2, with two unpaired electrons and 72% of the atoms' spin on one Mn, it has 6 Se at 2.46 to 3.09 Å, where La had 8 Se at 3.05 to 3.27 Å and 1 Ag at 3.44 Å (of which 1 Ag is now 4.23 Å away and 2 Se are now 3.95 to 4.20 Å away), and lies 0.9 Å off the site, and one Se atom has moved 1.5 Å towards the defect's site. At a charge of 0, with four unpaired electrons and 90% of the atoms' spin on one Mn, it has 5 Se at 2.62 to 2.72 Å, where La had 8 Se at 3.05 to 3.27 Å and 1 Ag at 3.44 Å (of which 1 Ag is now 3.91 Å away and 3 Se are now 3.79 to 4.14 Å away), and lies 0.9 Å off the site. At a charge of −1, with five unpaired electrons and 97% of the atoms' spin on one Mn, it has 5 Se at 2.63 to 2.90 Å, where La had 8 Se at 3.05 to 3.27 Å and 1 Ag at 3.44 Å (of which 1 Ag is now 3.97 Å away and 4 Se are now 3.97 to 4.63 Å away), and lies 1.7 Å off the site.", "At a charge of 0 the defect can capture an electron from the conduction-band bottom, which frees 1.88 eV. The atoms then rearrange, by 17.8 amu^½ Å in mass-weighted distance, and give 0.32 eV to phonons, so the emission peaks at 1.56 eV. Of that relaxation, 0.10 eV is the correction for the cell's size, mostly for the ions' polarisation beyond it. The motion and its forces are only those within the cell. An atom moves by 1.5 Å or more, so that distance is too long if a like site lies nearer. By the forces that set off that motion, the phonons' mean energy is 18 meV, and so the Huang–Rhys factor is 18. That makes the band 0.18 eV wide at half its height in the cold, and 0.31 eV at 300 K. The two states' parabolas cross 1.9 eV up, which is the classical barrier to capture without light. Any error in HSE06's gap passes into these energies. One pair of parabolas doesn't describe so long a move, so the phonons' energy, the Huang–Rhys factor and the barrier can't be trusted. This isn't the light of a transition within Mn's own d or f shells, which wasn't calculated. In our tests in GaN, this method's emission peaks were 0.15 to 0.9 eV too low.", "At a charge of +5 at least one starting structure didn't settle, or rearranged the whole cell, and is left out. Where Mn has a partly filled d or f shell, its levels are less sure, since r²SCAN misplaces such a shell. Much of the conduction-band bottom lies on La, whose 4f levels r²SCAN misplaces, so the defect's levels are less sure than usual. That near the valence-band top, and at so high a charge, (+2/0) may not lie in the gap at all, given the error of the correction for the cell's size.", "Elemental Mn is taken as antiferromagnetic, body-centred cubic δ-Mn. That came out below α-Mn, the real form at room temperature, in the collinear magnetic orders that we calculated. With the Fermi level less than 0.12 eV below the conduction-band bottom its energy is below zero, so it would form until it had pushed the Fermi level back.", "At a charge of +5, +4 and +3, where it isn't stable, the last carriers may be the band's own, which only so small a cell holds near the defect. The level (+2/0) lies inside r²SCAN's own valence band, and would leave the gap if it moved with that edge to HSE06's. Only the nearest neighbours are listed, so longer bonds may be left out.", "The remaining notes are on the crystal's structure and ground state.", "Its volume ends 8% larger than in the measured structure from which it began, which is beyond the usual error."]}, "run_times": {"this_property": ["Our DFT code, r²SCAN single point (24 atoms, 36 k-points): 45 s on 4 vCPUs (Intel Xeon).", "Our DFT code, HSE06 single point with band energies (24 atoms, 36 k-points, bands at 2 k-points): 6.8 min on 32 vCPUs (Intel Xeon).", "Our DFT code, r²SCAN single point with band energies (24 atoms, 45 k-points, bands at 4 k-points): 52 s on 4 vCPUs (Intel Xeon).", "Our DFT code, r²SCAN DFPT Γ-point phonons, permittivity and Born charges with their ground state (24 atoms, 45 k-points, further k-points of its own for the field's response): 3.1 min on 16 vCPUs (AMD EPYC).", "pydefect, finite-size charge corrections, 55 runs: 1 to 3 s each on 4 vCPUs, summing to 99 s.", "Its runs, timed or not, include those on the perfect crystal, and any on an element, but not those behind its hull of competing phases."]}}